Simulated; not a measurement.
{"material": "amorphous SiO₂/largely crystalline HfO₂ with an oxide layer of 75% Zr and 25% Ti", "family": "dipole layers between amorphous silica and largely crystalline hafnia", "design": {"dopant": "Zr", "codopant": "Ti", "share": 25}, "added_cations_1e14_per_cm2": {"Ti": 1.81, "Zr": 5.44}, "method": "Learned potentials made this structure. NEP89 quenched the two films, and PET-MAD relaxed them, and then, with every mass set to 25 u, melted the middle of the stack at 5000 K, held it at 3200 K for 4.5 ps, cooled it to 1400 K in 9 ps and then to 100 K, and relaxed it. r²SCAN at 500 eV (PAW, Γ point, dipole correction) then relaxed it for up to 12 steps, towards 0.12 eV/Å. Atoms tagged 0 stayed where the potentials put them, and those tagged 2 moved as one body. The undoped stacks' and crystalline oxides' values were calculated beforehand in the DFT code, with the same PAW files. A threshold shift is the vacuum step of a blank, which is the same stack with a layer of HfO₂, less this stack's.", "check_against_measurements": "This method missed its check: for six elements, differences between mean shifts were 0.32 V off, where 0.25 was allowed and predicting no change gives 0.44. That supports a large change's direction, and not its size. The other quantities are unchecked. Measured with Ti alone, in other stacks: about +0.25 V for 1 nm of its oxide (Maeng et al., Applied Physics Letters 96, 082905, 2010). No measured shift was compared for Zr.", "limits": "There is no silicon channel, gate metal or fixed charge, and the layer was put at the interface by hand. The potentials have no explicit long-range electrostatics. PET-MAD's energies favour large dipoles more than r²SCAN's do, so it probably exaggerates differences between layers. The slab's free faces can set its gap. The melt's height is fixed by an assumed volume for each oxide, which the added thickness mostly repeats.", "note": "This is one small glass. Its step scatters from glass to glass by 0.6 to 1.2 V, depending on the layer, so only the mean of many is a prediction. A state's shares are as the DFT code divides it among the atoms, and another division would give other shares.", "zero_of_the_shifts": "The blank only adds HfO₂ to HfO₂, which should shift nothing, yet its vacuum step lies 0.26 ± 0.05 V from that of the stack with no layer, for an unknown cause. So the zero of these shifts is unsure by about that much, and those from the blank were mostly more negative than the measured ones. This layer's mean shift is negative from the blank and positive from the stack with no layer, so the calculation doesn't show which way it moves a threshold.", "threshold_shift_of_all_cells_V": {"mean": -0.047, "standard_error": 0.061, "cells": 127, "mean_from_the_stack_with_no_layer": 0.218}, "r2SCAN": {"vacuum_step_hafnia_less_silica_eV": -1.541, "slab_gap_eV": 3.838, "highest_filled_state_shares": {"O": 0.95, "Si": 0.02, "Hf": 0.01, "Ti": 0.01, "Zr": 0.02}, "lowest_empty_state_shares": {"O": 0.22, "Si": 0.01, "Hf": 0.0, "Ti": 0.73, "Zr": 0.03}, "threshold_shift_V": -0.136, "largest_force_left_eV_per_angstrom": 0.311, "dopants": {"Ti": {"effective_coordination_number": 4.08, "oxygen_bond_angstrom": 1.863, "share_of_its_oxygens_on_Si": 0.56, "share_of_its_oxygens_on_Hf": 0.22}, "Zr": {"effective_coordination_number": 5.53, "oxygen_bond_angstrom": 2.085, "share_of_its_oxygens_on_Si": 0.23, "share_of_its_oxygens_on_Hf": 0.62}}, "Si_O_Si_bridges": 42, "oxygens_on_one_Si": 12, "O_O_bonds": 0}, "structure_from_the_learned_potentials": {"cell_angstrom": [10.5, 10.5, 29.0], "elements": "O O O O Si O O Si Si Si O O Si O O O O Si Si O O O O O Si Si O Si O O O O O Si Si Si O Si Si Si Si O O O O O O Si O O O O O O O O O O Si Si Si O O Si O O Si O O O Si O O O Hf O O Hf O O O Hf O O Hf O Hf Hf O O O O Hf Hf Hf O O O Hf Hf O O O O O O O Hf Hf Hf Hf O O Hf Hf O O O O Hf O O Hf Hf O Hf O Hf O O O Hf O O O O O O Hf O O O O O O Ti O O Zr O O Zr O Zr O O O O O Zr O Zr O Zr O Ti O O", "tags": "010010111110011101101110100110101000000001110010011010100001000001101110212112121222212221121112211222222211111112221111121121121212121222221211111111111111111111111111", "positions_angstrom": [[6.782, 2.084, 7.489], [9.525, 7.006, 12.728], [2.41, 1.189, 8.286], [6.141, 0.869, 5.249], [3.3, 7.804, 12.81], [6.708, 7.78, 6.517], [6.485, 5.824, 12.046], [9.091, 1.22, 11.931], [10.359, 5.102, 9.773], [8.747, 4.437, 15.714], [0.405, 3.598, 9.951], [4.824, 8.987, 5.37], [7.979, 6.825, 6.935], [4.821, 2.284, 11.977], [5.032, 6.081, 9.694], [9.828, 8.088, 10.518], [10.348, 5.186, 8.171], [2.393, 0.383, 9.692], [8.532, 7.285, 9.858], [9.706, 1.882, 7.891], [8.849, 5.68, 10.142], [9.162, 2.93, 15.281], [0.79, 5.984, 10.802], [5.014, 4.557, 7.686], [5.14, 0.942, 11.123], [10.426, 5.354, 6.555], [1.465, 5.712, 6.103], [0.846, 2.536, 11.073], [2.126, 9.332, 9.325], [2.702, 5.34, 8.381], [9.109, 0.806, 10.345], [10.083, 3.88, 5.999], [10.086, 2.517, 12.059], [9.359, 0.531, 8.726], [7.016, 2.098, 5.876], [4.957, 0.007, 5.977], [5.346, 5.989, 5.427], [6.513, 0.741, 8.346], [1.21, 9.049, 8.009], [5.143, 7.518, 6.037], [9.977, 2.309, 6.345], [7.043, 7.668, 10.464], [2.168, 2.862, 11.893], [1.716, 7.9, 12.275], [9.336, 6.486, 6.06], [7.905, 10.429, 8.364], [3.714, 0.424, 10.561], [2.366, 6.455, 7.254], [0.948, 1.643, 6.01], [6.637, 7.628, 14.046], [6.074, 1.178, 9.829], [7.331, 5.355, 7.125], [7.699, 1.642, 12.667], [8.602, 1.874, 5.536], [3.863, 3.86, 10.198], [1.222, 7.476, 7.799], [6.362, 3.542, 5.476], [3.753, 7.246, 6.9], [2.174, 0.802, 6.69], [5.713, 6.787, 10.974], [5.979, 4.816, 6.406], [10.334, 9.829, 8.285], [5.356, 10.391, 7.575], [4.13, 4.898, 9.002], [1.809, 9.721, 6.662], [4.448, 7.592, 11.667], [3.681, 3.416, 11.776], [3.577, 0.885, 5.869], [1.148, 1.063, 10.455], [3.675, 4.458, 12.987], [0.26, 7.281, 11.664], [8.545, 7.534, 8.255], [7.595, 5.498, 21.924], [4.164, 0.845, 18.007], [2.343, 6.617, 22.221], [0.531, 9.703, 18.034], [0.602, 6.962, 17.974], [9.345, 1.365, 22.222], [9.408, 6.925, 20.048], [7.593, 8.024, 21.732], [7.68, 9.532, 17.533], [4.093, 4.033, 23.321], [4.085, 2.777, 21.738], [5.843, 7.99, 23.684], [2.343, 1.368, 22.222], [0.269, 2.036, 17.824], [5.845, 6.616, 22.216], [4.092, 9.282, 23.319], [2.346, 5.183, 23.751], [6.169, 1.029, 15.355], [2.01, 8.49, 15.896], [0.59, 8.023, 21.735], [7.512, 8.364, 19.587], [2.431, 9.888, 17.477], [4.092, 2.301, 19.441], [5.846, 5.182, 23.745], [0.591, 2.774, 21.74], [4.167, 6.001, 18.663], [5.985, 0.275, 17.262], [5.844, 1.366, 22.221], [9.344, 2.738, 23.693], [2.341, 7.99, 23.69], [5.843, 10.43, 23.748], [2.344, 10.432, 23.749], [4.093, 0.251, 21.929], [7.593, 2.774, 21.737], [0.381, 4.643, 19.166], [9.304, 5.649, 18.373], [7.394, 2.738, 19.591], [0.775, 2.759, 19.612], [6.124, 5.537, 18.252], [2.212, 6.769, 20.059], [5.858, 1.529, 20.168], [0.593, 9.279, 23.32], [7.594, 9.278, 23.318], [9.344, 10.428, 23.749], [2.643, 3.612, 18.751], [2.303, 1.53, 20.13], [6.022, 6.804, 20.044], [4.131, 7.957, 19.58], [10.082, 5.122, 16.44], [7.594, 0.249, 21.931], [2.241, 5.547, 18.364], [3.986, 7.603, 15.75], [9.343, 7.987, 23.687], [0.575, 8.319, 19.617], [2.626, 5.866, 16.309], [7.595, 4.032, 23.317], [5.577, 3.619, 18.758], [9.343, 5.181, 23.747], [2.453, 9.254, 19.583], [0.594, 4.03, 23.324], [7.668, 9.653, 14.719], [5.842, 2.741, 23.689], [9.686, 0.522, 16.046], [0.594, 0.247, 21.93], [0.596, 5.496, 21.931], [2.342, 2.741, 23.694], [9.346, 6.615, 22.218], [4.085, 8.026, 21.735], [9.34, 1.818, 19.94], [4.093, 5.5, 21.93], [9.225, 9.491, 19.701], [9.267, 7.646, 15.739], [7.736, 4.636, 16.976], [2.494, 4.937, 14.399], [2.168, 0.757, 16.081], [5.675, 6.584, 16.487], [7.37, 7.989, 16.05], [5.734, 9.262, 19.241], [9.666, 0.289, 13.153], [0.725, 1.987, 15.863], [7.503, 1.539, 17.942], [0.613, 7.011, 15.756], [0.982, 5.831, 14.155], [7.9, 4.645, 19.431], [5.391, 9.176, 16.039], [5.718, 10.326, 12.117], [8.121, 5.223, 14.444], [9.318, 0.374, 18.074], [7.716, 7.03, 18.042], [8.346, 1.047, 14.539], [3.451, 6.669, 13.994], [5.778, 9.876, 14.016], [3.682, 8.295, 17.653], [7.773, 6.46, 13.187], [1.884, 3.409, 15.119], [3.879, 8.982, 13.846]]}, "structure_after_r2SCAN": {"cell_angstrom": [10.5, 10.5, 29.0], "elements": "O O O O Si O O Si Si Si O O Si O O O O Si Si O O O O O Si Si O Si O O O O O Si Si Si O Si Si Si Si O O O O O O Si O O O O O O O O O O Si Si Si O O Si O O Si O O O Si O O O Hf O O Hf O O O Hf O O Hf O Hf Hf O O O O Hf Hf Hf O O O Hf Hf O O O O O O O Hf Hf Hf Hf O O Hf Hf O O O O Hf O O Hf Hf O Hf O Hf O O O Hf O O O O O O Hf O O O O O O Ti O O Zr O O Zr O Zr O O O O O Zr O Zr O Zr O Ti O O", "tags": "010010111110011101101110100110101000000001110010011010100001000001101110212112121222212221121112211222222211111112221111121121121212121222221211111111111111111111111111", "positions_angstrom": [[6.782, 2.084, 7.489], [9.542, 6.821, 12.668], [2.41, 1.189, 8.286], [6.141, 0.869, 5.249], [3.179, 7.552, 12.637], [6.708, 7.78, 6.517], [6.391, 5.482, 11.683], [9.346, 1.163, 11.968], [10.354, 5.065, 9.748], [8.682, 3.92, 15.282], [0.423, 3.569, 9.921], [4.824, 8.987, 5.37], [7.979, 6.825, 6.935], [4.68, 1.998, 11.89], [4.981, 6.198, 9.5], [9.784, 8.072, 10.511], [10.348, 5.186, 8.171], [2.474, 0.368, 9.683], [8.52, 7.26, 9.845], [9.706, 1.882, 7.891], [8.84, 5.644, 10.152], [9.063, 2.382, 15.039], [0.805, 5.973, 10.697], [5.014, 4.557, 7.686], [5.196, 0.745, 11.031], [10.426, 5.354, 6.555], [1.465, 5.712, 6.103], [0.974, 2.678, 11.133], [2.039, 9.347, 9.367], [2.702, 5.34, 8.381], [9.389, 0.759, 10.364], [10.083, 3.88, 5.999], [10.191, 2.561, 12.082], [9.359, 0.531, 8.726], [7.016, 2.098, 5.876], [4.957, 0.007, 5.977], [5.346, 5.989, 5.427], [6.513, 0.741, 8.346], [1.21, 9.049, 8.009], [5.143, 7.518, 6.037], [9.977, 2.309, 6.345], [7.051, 7.601, 10.508], [2.191, 3.355, 11.971], [1.637, 7.873, 12.147], [9.336, 6.486, 6.06], [7.905, 10.429, 8.364], [3.911, 0.132, 10.3], [2.366, 6.455, 7.254], [0.948, 1.643, 6.01], [6.628, 7.01, 13.758], [6.18, 1.196, 9.842], [7.331, 5.355, 7.125], [7.851, 1.296, 12.543], [8.602, 1.874, 5.536], [4.03, 3.907, 10.269], [1.222, 7.476, 7.799], [6.362, 3.542, 5.476], [3.753, 7.246, 6.9], [2.174, 0.802, 6.69], [5.689, 6.69, 10.85], [5.979, 4.816, 6.406], [10.334, 9.829, 8.285], [5.356, 10.391, 7.575], [4.13, 4.898, 9.002], [1.809, 9.721, 6.662], [4.439, 7.466, 11.588], [3.864, 3.373, 11.824], [3.577, 0.885, 5.869], [1.548, 1.228, 10.686], [4.109, 4.058, 13.237], [0.215, 7.211, 11.595], [8.545, 7.534, 8.255], [7.466, 4.862, 21.476], [3.97, 0.24, 17.617], [2.214, 5.981, 21.772], [0.384, 9.056, 17.613], [0.494, 6.355, 17.556], [9.216, 0.73, 21.773], [9.262, 6.311, 19.608], [7.464, 7.388, 21.283], [7.622, 8.924, 17.245], [3.964, 3.398, 22.872], [3.956, 2.141, 21.289], [5.715, 7.354, 23.235], [2.214, 0.732, 21.774], [0.297, 1.304, 17.338], [5.716, 5.98, 21.767], [3.964, 8.647, 22.87], [2.217, 4.547, 23.302], [6.037, 0.483, 15.133], [1.863, 7.88, 15.552], [0.461, 7.388, 21.286], [7.439, 7.76, 19.184], [2.263, 9.342, 17.049], [3.946, 1.708, 19.031], [5.718, 4.546, 23.296], [0.462, 2.138, 21.291], [4.02, 5.428, 18.189], [5.851, -0.413, 17.149], [5.716, 0.73, 21.772], [9.215, 2.102, 23.244], [2.212, 7.354, 23.242], [5.714, 9.794, 23.299], [2.216, 9.796, 23.3], [3.964, -0.385, 21.48], [7.464, 2.138, 21.288], [0.226, 4.008, 18.686], [9.185, 5.072, 17.916], [7.262, 2.143, 19.153], [0.664, 2.124, 19.089], [5.991, 4.938, 17.823], [2.096, 6.128, 19.63], [5.727, 0.88, 19.692], [0.464, 8.643, 22.871], [7.465, 8.642, 22.869], [9.216, 9.793, 23.3], [2.529, 3.031, 18.379], [2.177, 0.901, 19.69], [5.879, 6.202, 19.61], [3.978, 7.335, 19.145], [9.996, 4.603, 16.009], [7.465, -0.387, 21.482], [2.084, 4.933, 17.935], [3.881, 7.002, 15.416], [9.214, 7.351, 23.238], [0.454, 7.705, 19.185], [2.512, 5.265, 15.896], [7.466, 3.396, 22.868], [5.45, 3.025, 18.36], [9.214, 4.545, 23.298], [2.307, 8.619, 19.192], [0.465, 3.395, 22.875], [7.589, 9.146, 14.267], [5.714, 2.106, 23.24], [9.452, -0.092, 15.731], [0.465, -0.388, 21.481], [0.467, 4.86, 21.482], [2.214, 2.105, 23.245], [9.217, 5.979, 21.769], [3.956, 7.39, 21.286], [9.225, 1.218, 19.483], [3.964, 4.864, 21.481], [9.142, 8.886, 19.37], [9.148, 7.086, 15.456], [7.617, 4.157, 16.484], [2.393, 4.312, 14.093], [2.057, 0.056, 15.516], [5.554, 5.994, 16.089], [7.272, 7.429, 15.719], [5.62, 8.674, 18.828], [10.04, 0.375, 13.26], [0.573, 1.177, 15.104], [7.391, 0.938, 17.536], [0.487, 6.441, 15.282], [0.895, 5.231, 13.741], [7.785, 4.028, 18.947], [5.394, 8.58, 15.784], [5.761, 10.123, 12.007], [8.181, 4.625, 13.91], [9.252, -0.199, 17.74], [7.571, 6.435, 17.652], [8.057, 0.624, 14.452], [3.2, 6.267, 13.608], [5.66, 9.423, 13.821], [3.579, 7.807, 17.246], [7.774, 5.999, 12.821], [1.706, 2.793, 14.765], [3.764, 8.593, 13.77]]}, "run_times": ["melt and quench of 2 cells with the learned potential PET-MAD, 64 runs (168 atoms): 2,771 to 4,837 s each on 4 vCPUs (AMD EPYC, Intel Xeon).", "r²SCAN relaxation, 128 runs (168 atoms): 106 to 725 s each on 16 vCPUs (AMD EPYC, Intel Xeon).", "HSE06 single point, 4 runs (168 atoms): 511 to 561 s each on 16 vCPUs (AMD EPYC)."]}